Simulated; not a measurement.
{"material": "amorphous SiO₂/largely crystalline HfO₂ with an oxide layer of Pm, at 10.9×10¹⁴ cations/cm²", "family": "thinner and thicker dipole layers between amorphous silica and largely crystalline hafnia", "design": {"dopant": "Pm", "codopant": null, "share": 50, "cations": 12}, "added_cations_1e14_per_cm2": {"Pm": 10.88}, "method": "Learned potentials made this structure. NEP89 quenched the two films, and PET-MAD relaxed them, and then, with every mass set to 25 u, melted the middle of the stack at 5000 K, held it at 3200 K for 4.5 ps, cooled it to 1400 K in 9 ps and then to 100 K, and relaxed it. r²SCAN in our DFT code at 500 eV (PAW, Γ point, dipole correction) then relaxed it for up to 12 steps, towards 0.12 eV/Å. Atoms tagged 0 stayed where the potentials put them, and those tagged 2 moved as one body. The undoped stacks' and crystalline oxides' values were calculated beforehand in our DFT code, with the same PAW files. A threshold shift is the vacuum step of a blank, which is the same stack with a layer of HfO₂, less this stack's. The learned potential is poor for open 4f shells, so it melted La in place of Pm, and only the DFT relaxation tells the two apart. There Pm is trivalent, with its 4f electrons held in the core, so their levels are left out of the gap. The blank's layer has as many cations as this one. What HSE06 adds to the blank is taken from a blank with eight. No cell was tested for whether bonds still join the silica to the hafnia.", "check_against_measurements": "At this dose the method failed its check. With La, Al and Y, mean shifts from the blank were 0.37 V off, where predicting no shift gives 0.29, though the three came out in the measured order. From the stack with no layer, which wasn't the check's zero, they were 0.20 V off. The measured values were interpolated or scaled from other doses, and the other elements and quantities are unchecked at this one. No measured shift was compared for Pm.", "limits": "There is no silicon channel, gate metal or fixed charge, and the layer was put at the interface by hand. The potentials have no explicit long-range electrostatics. PET-MAD's energies favour large dipoles more than r²SCAN's do, so it probably exaggerates differences between layers. The slab's free faces can set its gap. The melt's height is fixed by an assumed volume for each oxide, which the added thickness mostly repeats.", "note": "This is one small glass. Its step scatters from glass to glass by 0.6 to 1.2 V, depending on the layer, so only the mean of many is a prediction. A state's shares are as our DFT code divides it among the atoms, and another division would give other shares.", "caution": "Some of these results are doubtful; see the notes after them.", "zero_of_the_shifts": "The blank only adds HfO₂ to HfO₂, which should shift nothing, yet its vacuum step lies 0.41 ± 0.05 V from that of the stack with no layer, for an unknown cause. So the zero of these shifts is unsure by about that much, and those from the blank were mostly more negative than the measured ones.", "threshold_shift_of_all_cells_V": {"mean": -0.833, "standard_error": 0.078, "cells": 128, "mean_from_the_stack_with_no_layer": -0.423}, "r2SCAN": {"vacuum_step_hafnia_less_silica_eV": -0.559, "slab_gap_eV": 4.198, "highest_filled_state_shares": {"O": 0.96, "Si": 0.0, "Hf": 0.03, "Pm": 0.01}, "lowest_empty_state_shares": {"O": 0.39, "Si": 0.0, "Hf": 0.61, "Pm": 0.0}, "threshold_shift_V": -0.878, "largest_force_left_eV_per_angstrom": 0.077, "dopants": {"Pm": {"effective_coordination_number": 5.79, "oxygen_bond_angstrom": 2.38, "share_of_its_oxygens_on_Si": 0.45, "share_of_its_oxygens_on_Hf": 0.59}}, "Si_O_Si_bridges": 38, "oxygens_on_one_Si": 19, "O_O_bonds": 0}, "structure_from_the_learned_potentials": {"cell_angstrom": [10.5, 10.5, 31.0], "elements": "O O O O Si O Si O O O O O Si O O Si Si Si O Si Si O O O Si O Si O O Si O O O Si O O O O O Si Si O O Si O O O O O Si Si O O O O O O Si Si O Si O O O Si Si O O Si O O Si O Hf Hf O O O O O O O O O O O O Hf O O Hf Hf O O O Hf Hf O O Hf O Hf Hf O Hf Hf Hf Hf O O Hf O Hf O O O O O O O O O O Hf O O O O Hf Hf Hf Hf O O O O Hf O Hf O O Hf O O O Pm Pm Pm O Pm Pm Pm O Pm O O O O O O Pm Pm O Pm O O Pm O O O Pm O O O", "tags": "010011110010000101000110111100010010000011101100100010111111000110101101212112222211122112221222111211121121112222121111211121222112122222212111111111111111111111111111111111", "positions_angstrom": [[7.958, 3.794, 7.689], [6.481, 8.747, 9.96], [5.118, 6.359, 5.389], [9.864, 5.05, 6.138], [3.076, 9.276, 9.681], [0.936, 3.058, 9.957], [4.506, 3.908, 10.403], [8.043, 8.832, 12.089], [9.252, 0.925, 7.841], [0.346, 1.408, 5.708], [4.563, 2.869, 11.64], [6.62, 9.999, 7.703], [1.799, 3.466, 8.652], [5.679, 4.941, 7.478], [5.818, 0.955, 5.53], [9.345, 7.884, 12.251], [1.825, 1.175, 6.385], [6.467, 8.933, 11.618], [1.164, 7.209, 6.596], [4.845, 2.131, 6.081], [5.746, 4.946, 5.845], [6.03, 3.624, 9.727], [7.142, 6.786, 18.572], [1.703, 10.051, 6.391], [0.535, 3.488, 11.485], [3.731, 7.896, 10.265], [8.539, 5.305, 11.402], [7.585, 4.175, 11.933], [5.318, 7.782, 7.719], [0.31, 5.913, 7.17], [3.46, 8.271, 6.044], [1.759, 3.846, 12.487], [8.858, 8.914, 8.87], [5.643, 9.071, 8.652], [4.512, 5.448, 10.905], [2.117, 8.838, 8.469], [7.311, 4.863, 5.38], [4.976, 3.59, 5.329], [1.847, 2.175, 7.673], [2.095, 8.552, 6.871], [9.217, 7.396, 9.465], [5.631, 7.6, 12.073], [7.828, 0.749, 10.006], [9.296, 1.217, 6.211], [8.718, 6.408, 12.638], [3.324, 3.738, 9.269], [4.357, 10.012, 8.97], [9.771, 6.56, 8.196], [8.156, 6.314, 10.123], [6.4, 3.652, 8.162], [5.002, 7.804, 6.119], [8.697, 2.614, 5.635], [10.12, 7.786, 10.783], [8.28, 0.032, 5.662], [0.292, 0.289, 13.839], [5.014, 9.048, 15.374], [5.886, 10.331, 12.073], [8.361, 10.444, 8.794], [9.94, 1.654, 13.673], [10.5, 2.717, 14.754], [6.719, 10.214, 6.066], [3.318, 1.574, 5.807], [5.481, 2.404, 7.591], [10.14, 2.269, 12.137], [4.33, 0.037, 15.285], [8.514, 4.124, 6.193], [2.335, 10.142, 10.762], [6.064, 8.851, 5.441], [5.306, 5.257, 15.756], [4.704, 4.539, 14.429], [1.253, 4.799, 7.903], [4.26, 6.934, 11.474], [6.222, 2.445, 23.847], [5.75, 7.481, 19.833], [7.686, 2.443, 25.24], [8.914, 3.875, 16.773], [7.764, 2.017, 18.62], [0.969, 5.946, 23.851], [0.969, 9.45, 23.847], [0.972, 2.449, 23.857], [8.944, 9.459, 23.65], [3.733, 7.699, 25.606], [10.058, 0.749, 22.064], [1.259, 4.431, 18.297], [0.479, 5.34, 15.609], [6.539, 4.191, 25.669], [3.696, 9.46, 23.651], [0.74, 4.244, 20.243], [3.308, 0.238, 14.023], [3.731, 4.197, 25.617], [5.109, 7.694, 24.141], [7.691, 5.942, 25.239], [6.188, 0.216, 17.542], [1.294, 7.698, 25.659], [8.947, 2.446, 23.658], [5.103, 0.696, 24.139], [4.004, 2.334, 21.415], [8.315, 1.524, 13.879], [4.574, 7.556, 21.862], [10.353, 0.699, 24.142], [10.009, 2.59, 19.944], [9.014, 9.733, 21.332], [9.467, 0.858, 18.567], [6.544, 7.694, 25.665], [3.624, 5.729, 21.506], [3.484, 8.207, 16.627], [7.691, 9.447, 25.236], [3.82, 9.578, 21.54], [1.748, 5.99, 20.914], [5.031, 0.72, 22.095], [2.441, 5.946, 25.236], [6.218, 9.445, 23.851], [2.44, 2.447, 25.245], [8.979, 4.198, 25.613], [7.289, 7.329, 21.213], [1.287, 0.696, 25.668], [8.064, 9.786, 19.436], [0.014, 10.011, 19.731], [2.573, 8.772, 20.252], [4.783, 4.165, 22.061], [8.978, 0.695, 25.614], [9.921, 7.839, 21.784], [2.682, 3.642, 20.506], [8.67, 6.017, 21.568], [6.536, 0.696, 25.665], [4.912, 2.157, 19.594], [3.729, 0.699, 25.613], [1.29, 4.2, 25.671], [10.356, 7.698, 24.137], [8.807, 2.523, 21.585], [6.385, 0.639, 19.463], [10.355, 4.195, 24.145], [8.929, 0.084, 16.79], [8.946, 5.948, 23.654], [8.983, 7.7, 25.607], [3.698, 5.943, 23.653], [2.44, 9.45, 25.235], [3.696, 2.451, 23.659], [5.103, 4.192, 24.144], [7.635, 0.943, 21.236], [6.22, 5.942, 23.854], [0.564, 3.493, 16.523], [5.324, 9.51, 20.182], [2.743, 0.788, 20.987], [5.724, 4.13, 16.917], [2.359, 5.716, 14.381], [8.794, 5.65, 14.998], [2.305, 0.205, 18.756], [3.103, 7.005, 12.58], [3.628, 4.074, 18.13], [6.964, 1.905, 11.83], [3.45, 2.598, 13.727], [4.875, 8.094, 18.052], [7.277, 1.808, 16.137], [7.738, 4.211, 21.08], [3.368, 10.401, 16.622], [3.951, 6.085, 16.354], [0.64, 1.57, 17.648], [10.195, 4.196, 22.062], [2.21, 7.982, 15.018], [7.008, 8.508, 16.897], [0.723, 7.635, 19.582], [9.706, 5.69, 19.836], [0.125, 9.179, 15.662], [1.719, 8.578, 17.625], [4.596, 5.796, 19.749], [2.038, 9.249, 12.796], [8.99, 7.682, 15.962], [10.42, 8.174, 13.376], [5.241, 1.372, 15.107], [7.687, 4.532, 18.614], [2.546, 3.434, 16.033], [6.568, 6.239, 15.597], [10.065, 4.773, 11.207]]}, "structure_after_r2SCAN": {"cell_angstrom": [10.5, 10.5, 31.0], "elements": "O O O O Si O Si O O O O O Si O O Si Si Si O Si Si O O O Si O Si O O Si O O O Si O O O O O Si Si O O Si O O O O O Si Si O O O O O O Si Si O Si O O O Si Si O O Si O O Si O Hf Hf O O O O O O O O O O O O Hf O O Hf Hf O O O Hf Hf O O Hf O Hf Hf O Hf Hf Hf Hf O O Hf O Hf O O O O O O O O O O Hf O O O O Hf Hf Hf Hf O O O O Hf O Hf O O Hf O O O Pm Pm Pm O Pm Pm Pm O Pm O O O O O O Pm Pm O Pm O O Pm O O O Pm O O O", "tags": "010011110010000101000110111100010010000011101100100010111111000110101101212112222211122112221222111211121121112222121111211121222112122222212111111111111111111111111111111111", "positions_angstrom": [[7.958, 3.794, 7.689], [6.474, 8.735, 9.962], [5.118, 6.359, 5.389], [9.864, 5.05, 6.138], [3.093, 9.231, 9.682], [0.929, 3.092, 9.951], [4.442, 3.951, 10.401], [7.89, 8.833, 12.151], [9.252, 0.925, 7.841], [0.346, 1.408, 5.708], [4.456, 2.871, 11.604], [6.62, 9.999, 7.703], [1.799, 3.466, 8.652], [5.679, 4.941, 7.478], [5.818, 0.955, 5.53], [9.155, 7.839, 12.235], [1.825, 1.175, 6.385], [6.336, 8.938, 11.616], [1.164, 7.209, 6.596], [4.845, 2.131, 6.081], [5.746, 4.946, 5.845], [5.963, 3.648, 9.714], [6.654, 6.97, 18.419], [1.703, 10.051, 6.391], [0.4, 3.56, 11.424], [3.793, 7.827, 10.111], [8.361, 5.257, 11.304], [7.434, 4.114, 11.832], [5.318, 7.782, 7.719], [0.31, 5.913, 7.17], [3.46, 8.271, 6.044], [1.561, 4.013, 12.462], [8.858, 8.914, 8.87], [5.643, 9.071, 8.652], [4.375, 5.45, 10.988], [2.117, 8.838, 8.469], [7.311, 4.863, 5.38], [4.976, 3.59, 5.329], [1.847, 2.175, 7.673], [2.095, 8.552, 6.871], [9.138, 7.37, 9.445], [5.492, 7.618, 12.085], [7.748, 0.778, 9.956], [9.296, 1.217, 6.211], [8.481, 6.362, 12.547], [3.315, 3.765, 9.228], [4.357, 10.012, 8.97], [9.771, 6.56, 8.196], [8.027, 6.296, 10.024], [6.4, 3.652, 8.162], [5.002, 7.804, 6.119], [8.697, 2.614, 5.635], [9.974, 7.761, 10.806], [8.28, 0.032, 5.662], [-0.172, 0.164, 13.548], [4.57, 9.281, 15.165], [5.737, 10.343, 11.999], [8.353, 10.445, 8.799], [9.63, 1.621, 13.446], [10.205, 2.527, 14.634], [6.719, 10.214, 6.066], [3.318, 1.574, 5.807], [5.481, 2.404, 7.591], [10.037, 2.299, 12.001], [3.96, 0.305, 15.147], [8.514, 4.124, 6.193], [2.354, 10.039, 10.799], [6.064, 8.851, 5.441], [4.872, 5.561, 15.593], [4.286, 4.855, 14.245], [1.253, 4.799, 7.903], [4.118, 6.98, 11.459], [5.552, 2.749, 23.427], [5.213, 7.766, 19.549], [7.017, 2.747, 24.82], [8.428, 4.106, 16.326], [7.193, 2.298, 18.125], [0.299, 6.249, 23.43], [0.299, 9.754, 23.427], [0.302, 2.752, 23.437], [8.275, 9.762, 23.23], [3.063, 8.003, 25.186], [9.324, 1.02, 21.646], [0.774, 4.69, 17.917], [0.06, 5.397, 15.121], [5.869, 4.495, 25.249], [3.026, 9.764, 23.231], [0.152, 4.572, 19.825], [2.868, 0.524, 13.924], [3.061, 4.501, 25.197], [4.439, 7.998, 23.721], [7.022, 6.246, 24.819], [5.758, 0.418, 17.058], [0.624, 8.002, 25.239], [8.277, 2.75, 23.238], [4.433, 1.0, 23.719], [3.399, 2.626, 20.994], [7.99, 1.605, 13.572], [4.005, 7.848, 21.478], [9.683, 1.002, 23.722], [9.358, 2.942, 19.518], [8.298, 9.93, 20.918], [8.928, 1.13, 18.246], [5.874, 7.997, 25.245], [2.995, 6.007, 21.097], [3.048, 8.482, 16.423], [7.022, 9.751, 24.816], [3.232, 9.882, 21.137], [1.131, 6.312, 20.506], [4.42, 1.038, 21.689], [1.771, 6.249, 24.816], [5.549, 9.749, 23.431], [1.77, 2.751, 24.824], [8.309, 4.501, 25.193], [6.829, 7.913, 20.942], [0.618, 0.999, 25.248], [7.406, 10.01, 18.995], [-0.627, 10.211, 19.37], [1.982, 9.047, 19.894], [4.184, 4.455, 21.652], [8.308, 0.999, 25.194], [9.386, 8.12, 21.385], [2.096, 3.997, 20.162], [8.071, 6.367, 21.112], [5.866, 1.0, 25.245], [4.234, 2.432, 19.118], [3.06, 1.002, 25.193], [0.621, 4.503, 25.251], [9.686, 8.002, 23.717], [8.176, 2.827, 21.163], [5.775, 0.926, 18.949], [9.685, 4.499, 23.725], [8.523, 0.322, 16.444], [8.276, 6.252, 23.233], [8.314, 8.003, 25.186], [3.029, 6.247, 23.233], [1.77, 9.754, 24.814], [3.026, 2.754, 23.239], [4.434, 4.496, 23.724], [7.002, 1.292, 20.677], [5.55, 6.245, 23.434], [0.179, 3.675, 16.168], [4.718, 9.839, 19.781], [2.134, 1.089, 20.588], [5.247, 4.441, 16.763], [2.026, 5.95, 14.196], [8.404, 5.974, 14.882], [1.696, 0.434, 18.434], [2.854, 7.2, 12.429], [3.148, 4.344, 17.867], [6.685, 1.896, 11.635], [3.228, 2.837, 13.629], [4.512, 8.336, 17.757], [6.975, 1.976, 15.762], [7.13, 4.573, 20.608], [3.001, 10.673, 16.503], [3.48, 6.349, 16.156], [0.156, 1.809, 17.44], [9.555, 4.514, 21.64], [1.843, 8.2, 14.834], [6.582, 8.711, 16.707], [0.14, 7.96, 19.274], [9.16, 6.016, 19.399], [-0.316, 9.31, 15.494], [1.185, 8.864, 17.334], [3.981, 6.118, 19.371], [1.72, 9.39, 12.797], [8.632, 7.853, 16.018], [10.188, 8.046, 13.418], [4.898, 1.618, 14.855], [7.225, 4.76, 18.204], [2.176, 3.665, 15.759], [6.153, 6.53, 15.453], [9.9, 4.792, 11.067]]}, "notes_on_the_results": {"known_limit": "Where our DFT code holds a lanthanide's 4f shell in the core, it uses pslibrary's PAW files with an added f projector. That projector was set by agreement with VASP, so a repeat in VASP isn't wholly independent. "}, "run_times": ["melt and quench of 2 cells with the learned potential PET-MAD, 64 runs (174 atoms): 4,081 to 6,000 s each on 4 vCPUs (AMD EPYC).", "r²SCAN relaxation in our DFT code, 128 runs (174 atoms): 169 to 997 s each on 16 vCPUs (AMD EPYC, Intel Xeon).", "HSE06 single point in our DFT code, 4 runs (174 atoms): 548 to 1,548 s each on 16 vCPUs (AMD EPYC, Intel Xeon)."]}